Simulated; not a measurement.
{"formula": "Y2Ti2O7", "space_group": "Fd-3m", "property": "surface energy and band edges", "of": {"face": "(3 3 1)", "terminations": ["O, with O at 0.10 Å and Y3TiO4 at 0.39 Å beneath it as cut", "2 O, with O at 0.42 Å beneath it as cut"]}, "method": {"name": "r²SCAN on a slab", "program": "dft"}, "notes": ["The cut parts a slightly buckled plane of atoms, and a face that ends in the whole plane can have very different values.", "The cut breaks 10.8 Y–O (2.19 to 2.48 Å) and 8.1 Ti–O (1.96 Å) bonds per nm², for the two new faces together.", "The slab's two sides differ, so its energy and stress are their means, and any pair of numbers is in the order of the terminations.", "The slab is bare and stoichiometric. A learned potential (PET-OMat) chose its cut.", "The remaining notes are on the crystal's structure and ground state.", "A real form can lie above another if it is made at high pressure or temperature. DFT can also misrank two forms, as r²SCAN puts rutile above anatase, and hcp Co above bcc.", "In a wide-gap oxide of Ti, V, Nb, Ta, Mo or W, the gap in r²SCAN is typically 0 to 15% below the measured edge of absorption, by our tests."], "caution": "Some of these results are doubtful; see the notes after them.", "values": {"mean_surface_energy_J_per_m2": null, "ionisation_energy_eV": null, "electron_affinity_eV": null}, "structure": {"origin_choice": 2, "cell": {"a": 10.095}, "sites": [["Y", "16c", 0, 0, 0], ["Ti", "16d", 0.5, 0.5, 0.5], ["O", "8a", 0.125, 0.125, 0.125], ["O", "48f", 0.4204, 0.125, 0.125]], "relaxed_in": "r²SCAN", "starting_structure": "a measured one from the Crystallography Open Database", "slab": {"atoms": 176, "thickness_A": 18.5, "surface_cell": {"a": 7.14, "b": 15.96, "gamma": 77.1}}}, "ground_state": {"method": "r²SCAN", "program": "dft", "energy_above_hull_meV_per_atom": 9, "magnetic_order": "none"}, "notes_on_the_results": {"notes": ["As cut, the slab has an electric field inside, from a polar cut or from charge that passes between its sides, and it wasn't relaxed. Another termination of this face needn't have one. Such a field tilts a slab's levels, and makes its energy depend on its thickness. So its figures are unreliable, and none is given as a value.", "The remaining notes are on the crystal's structure and ground state.", "The crystal lies 9 meV per atom above another structure of this formula, one built by analogy with a form of Nd₂Ti₂O₇, in space group P2_1."], "on_the_method": {"known_error": "None applies, since it gives no value."}}, "run_times": {"this_property": ["The learned potential PET-OMat, first guess at the structure, which DFT may not use (22 atoms): 8 s on 4 vCPUs (Intel Xeon).", "The learned potential PET-OMat, screening and relaxations of candidate slabs, 6 runs: from 1.9 min (at most 128 atoms, 1 face) to 11 min (at most 200 atoms, 1 face) on 16 vCPUs (AMD EPYC), summing to 28 min.", "r²SCAN single point, 16 runs: from 14 s (22 atoms, 99 k-points) to 20 min (110 atoms, 48 k-points, cell with vacuum) on 16 vCPUs (AMD EPYC), summing to 71 min.", "r²SCAN single point, 6 runs: from 8 s (22 atoms, 45 k-points) to 86 s (66 atoms, 4 k-points, cell with vacuum) on 4 vCPUs (AMD EPYC), summing to 3.5 min.", "r²SCAN single point, 3 runs (cell with vacuum): from 15 min (132 atoms, 40 k-points) to 64 min (176 atoms, 32 k-points) on 32 vCPUs (AMD EPYC), summing to 2.0 h.", "r²SCAN relaxation in a fixed cell, 4 runs (cell with vacuum): from 4.1 min (66 atoms, 9 k-points, 9 steps) to 27 min (110 atoms, 6 k-points, 13 steps) on 16 vCPUs (AMD EPYC), summing to 49 min.", "r²SCAN single point with band energies, 2 runs (cell with vacuum): 4.2 min (88 atoms, 9 k-points, bands at 16 k-points) and 8.5 min (110 atoms, 6 k-points, bands at 14 k-points) on 16 vCPUs (AMD EPYC).", "r²SCAN single point with band energies (22 atoms, 3×3×3 k-mesh, bands at 1 k-point): 6 s on 4 vCPUs (AMD EPYC).", "HSE06 single point with band energies (22 atoms, 3×3×3 k-mesh, bands at 3 k-points): 31 s on 16 vCPUs (AMD EPYC).", "HSE06 single point, 2 runs (66 atoms, 4 k-points, cell with vacuum): 13 to 24 min each on 16 vCPUs (AMD EPYC).", "Together these used 117 vCPU-hours.", "These runs were for 7 cuts of its faces together."]}}